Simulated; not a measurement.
{"formula": "Ac2Rh2I", "space_group": "P-6m2", "property": "optical response and colour of a metal", "method": {"name": "r²SCAN+rVV10", "program": "dft", "known_error": "In our tests on 21 metals, its reflectance near 633 nm missed the measured one by 4 percentage points in the median, but by 19 to 28 in copper, TiN and AuAl₂, and in an earlier test by 38 in VN."}, "notes": ["The spectrum is that of independent particles, without local fields or spin–orbit coupling. The free electrons' damping isn't calculated, but taken as 0.1 eV. The transitions between bands are smeared by 0.1 eV, and their lifetimes, which would smooth peaks and dips, are left out.", "A reflectance is a flat surface's at normal incidence, and the colour is that of its mirror reflection in daylight. They and ε are means over polarisations. The film is free-standing and has that mean ε, and the sunlight is AM1.5G. The sphere is far smaller than the wavelength, and a value for a range is a mean over photon energy.", "The lowest plasmon is taken as the first energy at which ε₁ rises through zero with an ε₂ under 2, or under 5 if that zero is sharp. The strongest peak of energy loss can lie far higher. Over 8 eV ε₁ often grazes zero, so the plasmon can be many eV wide, and another zero could have counted. Its energy hasn't been tested against measurement."], "structure": {"cell": {"a": 4.374, "c": 9.195}, "sites": [["Ac", "2g", 0, 0, 0.2106], ["Rh", "1c", "1/3", "2/3", 0], ["Rh", "1e", "2/3", "1/3", 0], ["I", "1d", "1/3", "2/3", 0.5]], "relaxed_in": "r²SCAN+rVV10", "starting_structure": "a guess, made by putting other elements into another crystal's structure, and relaxing or resizing it with learned potentials"}, "values": {"unscreened_plasma_energy_of_free_electrons_eV": 2.03, "least_unscreened_plasma_energy_over_polarisations_eV": 0.54, "polarisation_of_plasmon_and_onset": "across c", "lowest_plasmon_eV": 11.45, "interband_onset_eV": 0.58, "reflectance_percent": {"450 nm": 47, "550 nm": 49, "633 nm": 51, "650 nm": 50}, "permittivity_at_633_nm": {"ε1": 1.4, "ε2": 19}, "interband_ε2": {"0.5 eV": 1.4, "0.75 eV": 6.3, "1 eV": 11, "1.25 eV": 26, "1.5 eV": 26, "2 eV": 18, "3 eV": 12, "5 eV": 6.3}, "colour_CIELAB": {"L*": 75, "a*": 2, "b*": 3, "C*": 3}, "sunlight_absorbed_by_an_opaque_piece_percent": 52, "daylight_through_a_10_nm_film_percent": 33, "width_of_hyperbolic_range_eV": 0.09, "absorption_of_a_small_sphere_in_water_um2_per_um3": {"400 to 700 nm": 15, "700 to 1350 nm": 3.6}, "mean_interband_ε2_from_800_to_2500_nm": 15}, "ground_state": {"method": "r²SCAN+rVV10", "program": "dft", "energy_above_hull_meV_per_atom": 0, "magnetic_order": "none"}, "notes_on_the_results": {"notes": ["The free electrons' plasma energy is 2.03 eV (2.5 across c and 0.5 along c). The plasmon is given for light polarised across c, where the crystal conducts best. That polarisation's ε₁ first rises through zero at 0.46 eV, but with an ε₂ of 6.3 that is too damped to count as a plasmon. The lowest zero that is sharp, or has little loss, is the plasmon at 11.45 eV.", "Up to 8 eV, the mean ε₂ of the transitions between bands has a local peak of 28 at 1.4 eV. For light polarised across c, the ε₂ of the transitions between bands first reaches 1 at 0.58 eV. A clear window, in which it stays under 1 just above the plasmon, is looked for only where the plasmon lies under 5 eV.", "At 633 nm, by axis, ε is −3.4 + 26i across c and 11 + 5.4i along c. Depending on the polarisation, it reflects 60% across c and 32% along c, a contrast of 28 points.", "Between 0.5 and 5 eV, a small sphere of it in water absorbs with its most prominent peak at 3.96 eV, where its cross-section for each volume is 49 μm² per μm³ and ε is −0.48 + 5.0i for the polarisation that absorbs most. The sphere's plasmon needs ε₁ near −3.5 and a small ε₂.", "From 0.3 eV, the lowest energy that is looked at, to 0.39 eV the crystal is hyperbolic: ε₁ is negative for one polarisation and positive for another, and in both larger in size than ε₂. The loss matters least at 0.30 eV, where ε is −35 + 20i across c and 16 + 1.1i along c. Its upper end is set by the negative ε₁, and just beyond it ε is −8.8 + 9.0i across c."]}, "run_times": {"this_property": ["r²SCAN+rVV10 single point with independent-particle optics (5 atoms, 500 k-points, 76 empty bands, k·p interpolation between the k-points): 42 min on 4 vCPUs (Intel Xeon)."]}}